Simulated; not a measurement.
{"formula": "PbO", "space_group": "Imm2", "property": "band gap", "method": {"name": "HSE06, without phonons or spin–orbit coupling, but for the values that name the coupling", "program": "dft", "known_error": "In our tests on 150 semiconductors to which it gave 1 to 4 eV, HSE06 missed the measured gap by 0.3 eV on average, and was up to about 1 eV too narrow in ionic ones."}, "notes": ["HSE06's band edges were sought on its k-mesh, at points where the ground state's bands lie at or near their edges, and where its own levels pointed to a narrower gap. So a place that symmetry doesn't fix is usually taken from those bands, and is only rough.", "The change that spin–orbit coupling makes to the gap is from HSE06 made self-consistent with it.", "In our tests on 16 gaps under 4 eV, HSE06 with the coupling was 0.2 eV narrower than measured on average, and it can be 1 eV narrower in an ionic crystal.", "Coordinates of k are in the reciprocal axes of the conventional cell."], "caution": "The crystal's structure or ground state is in some doubt; see the notes after the results.", "values": {"band_gap_eV": 1.84, "gap_type": "indirect", "valence_top_at": "near k = (0.27, 0.06, 0)", "conduction_bottom_at": "zone-boundary point k = (0.5, 0.5, 0)", "least_direct_gap_eV": 2.27, "least_direct_gap_at": "zone-boundary point k = (0.5, 0.5, 0)", "band_gap_with_spin_orbit_eV": 1.77, "least_direct_gap_with_spin_orbit_eV": 2.24}, "measured": ["Measured on PbO (α, P4/nmm): band gap 1.96 eV (direct).", "Measured on PbO (phase not stated): band gap 1.9 eV (298 K).", "Measured on PbO (phase not stated): band gap 2.8 eV.", "Measured on PbO (P4/nmm): smallest direct gap 2.84 eV (300 K, optical absorption)."], "structure": {"cell": {"a": 3.546, "b": 13.837, "c": 4.684}, "sites": [["Pb", "2a", 0, 0, 0], ["Pb", "4d", 0, 0.3434, -0.0018], ["O", "2b", 0, 0.5, 0.2117], ["O", "4d", 0, 0.1674, 0.8023]], "relaxed_in": "r²SCAN+rVV10", "starting_structure": "a calculated one from the Alexandria database"}, "ground_state": {"method": "r²SCAN+rVV10", "program": "dft", "energy_above_hull_meV_per_atom": 109, "band_gap_eV": 1.42, "band_gap_with_spin_orbit_eV": 1.35, "magnetic_order": "none"}, "notes_on_the_results": {"notes": ["The remaining notes are on the crystal's structure and ground state.", "The crystal lies 109 meV per atom above another structure of this formula, a measured one (COD 9012701) in space group P4/nmm."]}, "run_times": {"this_property": ["HSE06 single point with band energies, 2 runs (6 atoms, bands at 2 k-points): 10 s (40 k-points) and 22 s (120 k-points) on 16 vCPUs (Intel Xeon).", "HSE06+SOC single point with band energies (6 atoms, 40 k-points, bands at 2 k-points): 63 s on 16 vCPUs (Intel Xeon).", "Together these used 25 vCPU-minutes."]}}